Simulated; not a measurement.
{"formula": "Ba3(BO3)P", "space_group": "P6_3/mmc", "property": "point defect", "of": {"defect": "K on Ba's site", "site": ["Ba", "4f", "1/3", "2/3", 0.5989]}, "method": {"name": "r²SCAN supercell at one k-point, searched from several starting structures in PBEsol, relaxed in VASP, given its energies by single points in our DFT code, corrected for its size, and set against HSE06's band edges", "program": "VASP 6.6.1 for the supercells' structures, with our DFT code for their energies, our DFT code for the band edges and the permittivity, and pydefect 0.10.1 for the correction", "known_error": "Twenty-four acceptors' levels were 0.26 eV from measured ones on average, and mostly too deep, and localised holes were up to 0.8 eV too deep; formation energies were 0.5 eV off for Schottky and Frenkel pairs, nearly all in halides, and a like calculation of neutral oxygen vacancies was 0.8 eV off. All those tests but the oxygen vacancies' had VASP's energies for the supercells, and not our DFT code's. The cells weren't relaxed again in our DFT code, which would usually change the energies only slightly."}, "notes": ["Charges from +1 to −1 were calculated, in a supercell of 48 atoms whose images lie 9.6 Å apart. There, at one mean-value k-point, away from Γ, VASP relaxed nine defect structures with PBEsol, and then, with r²SCAN, the best at each charge that the defect held. A relaxation stops, often at its first step in the second functional, once it is predicted to gain under 4 meV more in the first or 8 meV in the second, and that gain is counted. One that runs out of steps may have up to 50 meV left. The size correction (after Kumagai and Oba) uses a static permittivity of 14.5 to 15.4 by axis. Of two sites it is on the one that is lowest at a charge of −1, by 0.38 eV in PBEsol. Its other charges were started only there, and on another site its levels may differ.", "Only the nearest neighbours are listed, so longer bonds may be left out.", "The remaining notes are on the crystal's structure and ground state.", "The gap in r²SCAN is typically 20 to 30% too narrow, by our tests."], "caution": "Some of these results are doubtful; see the notes after them.", "structure": {"cell": {"a": 5.515, "c": 13.615}, "sites": [["Ba", "2b", 0, 0, 0.25], ["Ba", "4f", "1/3", "2/3", 0.5989], ["B", "2c", "1/3", "2/3", 0.25], ["P", "2a", 0, 0, 0], ["O", "6h", 0.4785, 0.957, 0.25]], "relaxed_in": "r²SCAN", "starting_structure": "a measured one from the Crystallography Open Database"}, "values": {"host_band_gap_eV": 2.27, "stable_charges": [0, -1], "further_charges_may_be_stable": true, "transition_levels": [{"charges": "0/-1", "above_valence_band_eV": 0.26, "below_conduction_band_eV": 2.0}], "formation_energy_with_fermi_level_at_valence_band_top_eV": {"0": 0.8, "-1": 1.06}, "formation_energy_with_fermi_level_in_mid_gap_eV": -0.07, "growth_for_these_energies": {"favours_the_defect": "most", "chemical_potentials_from_elements_at_0_K_eV": {"K": -0.15, "Ba": -1.5}, "in_equilibrium_with": ["solid K₅P₄ (structure by analogy)", "solid KBaP from Alexandria", "solid KBa₄(BO₃)₃ (structure by analogy)"]}, "unpaired_electrons": {"0": 1, "-1": 0}}, "ground_state": {"method": "r²SCAN", "program": "our DFT code", "energy_above_hull_meV_per_atom": 0, "magnetic_order": "none"}, "notes_on_the_results": {"notes": ["Aligned by the mean electrostatic potential, HSE06's valence-band top lies 0.34 eV below r²SCAN's, and its conduction-band bottom 0.21 eV above r²SCAN's, whose gap is 1.73 eV with the supercell's settings. Unless it is said below, a deep level stays put while those edges move, so its depth changes by that edge's shift.", "The formation energies and levels are from single points in our DFT code with r²SCAN, at the same k-point, on the structures that VASP relaxed: the perfect cell's and the defect's at a charge of −1, and also as the trapped hole distorts it. The elements' energies are our DFT code's too, as the chemical potentials are. The structures, the spins, the orbitals that decide which states count and the relaxation that follows a capture are VASP's. So are r²SCAN's own gap and band edges above.", "At the level (0/−1) the hole is localised on a single P (one with 7 Ba and 1 K neighbours), though it is at the point of spreading. Its energy is taken from the orbital that it empties, in the distorted cell with that orbital filled, since r²SCAN would spread it out, and moves with the valence-band top from r²SCAN to HSE06. It isn't known whether the defect can turn positive, since no starting structure put a second hole into the first one's distortion.", "At a charge of −1, it has 3 O at 2.81 Å and 3 P at 3.57 Å, where Ba had 3 O at 2.73 Å and 3 P at 3.46 Å. At a charge of 0 the defect has the localised hole. 55% of its orbital is on one P, with 6% on another P, 6.8 Å away. The first P's 7 bonds to Ba, of 3.35 to 3.42 Å, lengthen by between 0.06 and 0.14 Å, and its bond to K, of 3.57 Å, lengthens by 0.03 Å.", "At a charge of 0 the defect can capture an electron from the conduction-band bottom, which frees 2.01 eV. Its luminescence isn't settled, since no structure was found in which the atoms are at rest and the carrier is still tightly trapped in the same way.", "O₂ is taken as no richer than at 1000 K and 1 bar, and all else is at 0 K. With the Fermi level less than 1.21 eV below the conduction-band bottom its energy is below zero, so it would form until it had pushed the Fermi level back."]}, "run_times": {"this_property": ["Our DFT code, r²SCAN single point, 4 runs: from 7 s (16 atoms, 32 k-points) to 38 s (48 atoms, 1 k-point, charged cell) on 4 vCPUs, summing to 1.7 min.", "Our DFT code, HSE06 single point with band energies (16 atoms, 32 k-points, bands at 1 k-point): 40 s on 16 vCPUs (AMD EPYC).", "Our DFT code, r²SCAN single point with band energies, 2 runs (16 atoms, 81 k-points): 11 s (bands at 4 k-points) and 15 s (bands at 13 k-points) on 4 vCPUs.", "Our DFT code, r²SCAN DFPT Γ-point phonons, permittivity and Born charges with their ground state (16 atoms, 50 k-points, further k-points of its own for the field's response): 51 s on 16 vCPUs (AMD EPYC).", "pydefect, finite-size charge corrections, 14 runs: 2 to 6 s each on 4 vCPUs, summing to 40 s.", "Its runs, timed or not, include those on the perfect crystal, and any on an element, but not those behind its hull of competing phases."]}}